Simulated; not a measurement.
{"formula": "Rh2Au3Zn4", "space_group": "P-3m1", "property": "orbital make-up of the electronic states", "method": {"name": "r²SCAN, with Löwdin's projections of the states", "program": "our DFT code", "known_error": "In our tests on 61 crystals, our DFT code and VASP agreed within 0.05 eV on a centre and 1 point on a share nine times in ten, but another choice of orbitals often changes a share by 10 to 60% of itself, and typically moves a centre by 0.1 eV, or by 0.3 for an early metal's d and 0.7 for a metal's p."}, "notes": ["Our DFT code projects the states on free atoms' orbitals, made orthogonal by Löwdin's method, and our own script averages over energy, so counts and shares are approximate.", "A shell's centre is the mean energy of the middle 80% of its filled states, over all its element's atoms, and its marks are the means around their 10% and 90% points. Its count includes its share of the bonds, so a formally empty shell has one too.", "In our tests against measurement (in arXiv:1505.05245 and arXiv:2007.11150), r²SCAN put the d states of Zn and Cd 1.6 to 3.2 eV too high.", "Energies are from the Fermi level, and states are counted down to −12 eV, or −17 for Zn 3d. A shell may have gaps between its marks, so its centre is a mean and needn't be a level. Weight in a distant band can pull a mark far out, and the centre too.", "Densities of states are of both spins, and are converged to about 5%, except beside narrow peaks and in dips. Those at the Fermi level are averaged over about 0.1 eV, so beside a steep edge they take in its tail.", "These states are calculated without spin–orbit coupling, which would split Au 5d."], "caution": "Some of these results are doubtful; see the notes after them.", "structure": {"cell": {"a": 4.304, "c": 8.268}, "sites": [["Rh", "2d", "1/3", "2/3", 0.2064], ["Au", "1a", 0, 0, 0], ["Au", "2d", "1/3", "2/3", 0.5783], ["Zn", "2c", 0, 0, 0.3233], ["Zn", "2d", "1/3", "2/3", 0.891]], "relaxed_in": "r²SCAN", "starting_structure": "a calculated one from the Alexandria database"}, "values": {"filled_shells": {"Rh 4d": {"electrons_per_atom": 8.8, "centre_eV": -2.1, "lower_mark_eV": -5.0, "upper_mark_eV": -1.0}, "Au 5d": {"electrons_per_atom": 9.8, "centre_eV": -5.1, "lower_mark_eV": -7.2, "upper_mark_eV": -3.2}, "Zn 3d": {"electrons_per_atom": 10.0, "centre_eV": -7.58, "lower_mark_eV": -8.0, "upper_mark_eV": -6.4}}, "states_at_the_fermi_level_per_eV_per_atom": 0.23, "mean_states_per_eV_per_atom_in_ranges_from_the_fermi_level": {"−1.5 to 0 eV": 0.57, "−0.3 to 0 eV": 0.24, "0 to 0.3 eV": 0.23, "0 to 1.5 eV": 0.32}, "shares_at_the_fermi_level_percent": {"Rh 4d": 37, "Au 5d": 7, "Zn 3d": 1, "the rest": 54}, "states_at_the_fermi_level_per_eV_per_atom_of_its_element": {"Rh 4d": 0.39, "Au 5d": 0.053, "Zn 3d": 0.008}}, "ground_state": {"method": "r²SCAN", "program": "our DFT code", "energy_above_hull_meV_per_atom": 59, "magnetic_order": "none"}, "notes_on_the_results": {"notes": ["Within 1.5 eV of the Fermi level the density of states, per eV and atom and averaged over about 0.1 eV, is highest (1.74) at the lower end of that range. Within 1.5 eV of the Fermi level it is lowest (0.20) at −0.45 eV.", "The rest of the states lies in shells that aren't named, such as most elements' outer s, or in no orbital, as between the atoms. At the Fermi level it is so large that the named shells are a poor description. Most metals' empty p shells aren't projected on, so their neighbours' counts and shares take in part of that weight."]}, "run_times": {"this_property": ["Our DFT code, r²SCAN single point with density of states (9 atoms, 500 k-points, 2,592-point k-mesh for the density of states): 26 s on 16 vCPUs (Intel Xeon)."]}}